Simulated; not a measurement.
{"formula": "AgInSe2", "space_group": "I-42d", "property": "relaxed structure and ground state", "method": {"name": "RPBE", "program": "dft", "in_general": "The crystal is relaxed with density functional theory in a plane-wave PAW code, using RPBE, a GGA functional, with spin. DFT starts from a learned potential's guess (PET-MAD or PET-OMat) where that lies near the starting structure, and from the starting structure too where the guess goes far. A few collinear magnetic orders are tried wherever a moment survives, and the relaxation keeps the starting symmetry unless such an order lowers it. All this is at 0 K, for perfectly ordered crystals, without zero-point energy, spin–orbit coupling, a Hubbard U or long-range dispersion forces."}, "structure": {"cell": {"a": 6.3, "c": 12.208}, "sites": [["Ag", "4a", 0, 0, 0], ["In", "4b", 0, 0, 0.5], ["Se", "8d", 0.2578, 0.25, 0.125]], "relaxed_in": "RPBE", "starting_structure": "a measured one from the Crystallography Open Database", "before_relaxation": {"space_group": "I-42d", "cell": {"a": 6.104, "c": 11.712}, "sites": [["Ag", "4a", 0, 0, 0], ["In", "4b", 0, 0, 0.5], ["Se", "8d", 0.2585, 0.25, 0.125]]}}, "values": {"volume_Å3_per_atom": 30.28, "density_g_per_cm3": 5.22, "formation_energy_eV_per_atom": -0.416, "band_gap_eV": 0.0, "magnetic_order": "none"}, "measured": ["Measured at an unlisted temperature: a = 6.104 Å and c = 11.712 Å (Japanese Journal of Applied Physics 19, 85, 1980; COD 1509409). The relaxed volume is 11.0% larger. In the measured cell, the relaxed fractional coordinates put every atom within 0.01 Å of its measured place."], "notes_on_the_results": {"notes": ["Relaxed AgInSe₂: space group I-42d, 8 atoms in the primitive cell, 30.28 Å³ per atom, 5.22 g/cm³", "Neighbours: Ag has 4 Se at 2.73 Å [AgSe₄ tetrahedron]. In has 4 Se at 2.67 Å [InSe₄ tetrahedron]. Se has 2 In at 2.67 Å and 2 Ag at 2.73 Å.", "Formation energy: −0.416 eV per atom, from fcc Ag (space group Fm-3m), tetragonal In (space group I4/mmm) and trigonal Se (space group P3_121).", "Magnetism: no moments. No lower state came from starting with parallel spins.", "Band gap (RPBE): none, or under 0.05 eV, as the valence and conduction bands touch or nearly do. They are at most 0.02 eV apart, and the search goes no further. The density of states at the Fermi level, averaged over about 0.1 eV, is under 0.02 per eV per atom."]}, "run_times": {"this_calculation": ["RPBE single point, 5 runs (8 atoms): from 8 s (147 k-points, light settings) to 37 s (147 k-points, spin-polarised, light settings) on 4 vCPUs (Intel Xeon), summing to 1.7 min.", "RPBE relaxation, 2 runs (8 atoms): 25 s (147 k-points, 2 steps) and 38 s (75 k-points, 5 steps) on 4 vCPUs (Intel Xeon).", "RPBE single point with band energies, 2 runs (8 atoms, 200 k-points): 15 s (bands at 3 k-points) and 47 s (bands at 100 k-points) on 4 vCPUs (Intel Xeon).", "RPBE single point with band energies (8 atoms, 200 k-points, bands at 301 k-points): 16 s on 16 vCPUs (AMD EPYC).", "Together these used 19 vCPU-minutes."]}}